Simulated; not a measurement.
{"formula": "Sc3VO7", "space_group": "C222_1", "property": "Seebeck coefficient against doping and temperature", "of": {"carriers": "electrons"}, "method": {"name": "Boltzmann equation at a constant relaxation time, on r²SCAN's bands with spin–orbit coupling", "program": "The DFT code and BoltzTraP2 26.3.1", "known_error": "In our only tests with gaps over 1 eV in r²SCAN, on three oxides and TiCoSb, whose gaps reach 2.2 eV, it fell short of all 14 measured coefficients, typically by a third."}, "notes": ["BoltzTraP2 interpolated the bands from 98 k-points that symmetry leaves distinct, and misses further points near the edges by about 1 meV.", "Each mass is that of one parabolic band with as many electrons and the same conductivity or Seebeck coefficient.", "The values without an axis are for grains of all orientations side by side.", "While one sign of carrier conducts, the coefficient depends on how the relaxation time changes with energy, and not on its length. The second set of values has scattering in proportion to the density of states, which in doped crystals missed measurements by more, nearly always falling short, and sometimes had the wrong sign.", "Doping only moves the Fermi level in the static crystal's bands, which is crude at 10²¹ per cm³. Phonon drag and polarons are left out, and whether the crystal can be so doped or so heated isn't calculated.", "The remaining notes are on the crystal's structure and ground state.", "The gap in r²SCAN is typically 20 to 30% too narrow, by our tests."], "caution": "Some of these results are doubtful; see the notes after them.", "structure": {"cell": {"a": 7.125, "b": 9.779, "c": 6.895}, "sites": [["Sc", "4a", 0.0582, 0, 0], ["Sc", "8c", 0.2294, 0.2712, 0.7621], ["V", "4a", 0.5133, 0, 0], ["O", "4b", 0, 0.1265, 0.25], ["O", "4b", 0, 0.5685, 0.25], ["O", "4b", 0, 0.8539, 0.25], ["O", "8c", 0.1711, 0.3713, 0.0558], ["O", "8c", 0.2049, 0.3735, 0.4761]], "relaxed_in": "r²SCAN", "starting_structure": "a guess, made by putting other elements into a known structure and scaling its cell"}, "values": {"net_doping_per_cm3": [1e+18, 1e+19, 1e+20, 1e+21], "seebeck_coefficient_microvolt_per_K": {"300 K": [-614, -418, -233, -92], "600 K": [-728, -530, -334, -156], "900 K": [-780, -582, -384, -194]}, "seebeck_coefficient_with_scattering_by_density_of_states_microvolt_per_K": {"300 K": [-520, -324, -142, -44], "600 K": [-641, -443, -250, -93], "900 K": [-708, -510, -314, -136]}, "seebeck_coefficient_by_axis_microvolt_per_K": {"a": {"300 K": [-577, -380, -194, -56], "600 K": [-679, -481, -286, -110], "900 K": [-738, -540, -343, -158]}, "b": {"300 K": [-612, -415, -231, -79], "600 K": [-708, -510, -314, -127], "900 K": [-751, -553, -355, -161]}, "c": {"300 K": [-624, -427, -243, -99], "600 K": [-740, -542, -347, -168], "900 K": [-791, -593, -396, -204]}}, "conductivity_over_relaxation_time_1e18_per_ohm_m_s": {"300 K": [0.013, 0.13, 1.2, 9.2], "600 K": [0.0093, 0.093, 0.91, 7.9], "900 K": [0.0075, 0.074, 0.74, 6.7]}, "conductivity_over_relaxation_time_by_axis_1e18_per_ohm_m_s": {"a": {"300 K": [0.0059, 0.058, 0.51, 2.6], "600 K": [0.003, 0.03, 0.29, 1.9], "900 K": [0.0019, 0.019, 0.19, 1.5]}, "b": {"300 K": [0.0075, 0.075, 0.71, 5.3], "600 K": [0.0051, 0.051, 0.5, 4.0], "900 K": [0.0036, 0.036, 0.36, 3.0]}, "c": {"300 K": [0.025, 0.25, 2.4, 20], "600 K": [0.02, 0.2, 2.0, 18], "900 K": [0.017, 0.17, 1.7, 16]}}, "undoped_seebeck_coefficient_microvolt_per_K": {"900 K": 88}, "undoped_seebeck_coefficient_with_scattering_by_density_of_states_microvolt_per_K": {"900 K": 286}, "undoped_seebeck_coefficient_by_axis_microvolt_per_K": {"a": {"900 K": 839}, "b": {"900 K": 549}, "c": {"900 K": -609}}, "undoped_conductivity_over_relaxation_time_1e18_per_ohm_m_s": {"900 K": 0.0001}, "undoped_conductivity_over_relaxation_time_by_axis_1e18_per_ohm_m_s": {"a": {"900 K": 8.3e-05}, "b": {"900 K": 8.3e-05}, "c": {"900 K": 0.00014}}, "undoped_carriers_of_each_sign_per_cm3": {"900 K": 6400000000000000.0}, "fermi_level_above_the_conduction_band_bottom_eV": {"300 K": [-0.11, -0.05, 0.01, 0.11], "600 K": [-0.3, -0.19, -0.06, 0.08], "900 K": [-0.52, -0.34, -0.16, 0.04]}, "conductivity_mass_in_electron_masses": {"300 K": [2.2, 2.2, 2.3, 3.1], "600 K": [3.0, 3.0, 3.1, 3.6], "900 K": [3.8, 3.8, 3.8, 4.2]}, "seebeck_mass_in_electron_masses": {"300 K": [2.6, 2.6, 2.7, 3.2], "600 K": [3.1, 3.1, 3.1, 3.2], "900 K": [3.1, 3.1, 3.1, 3.0]}, "highest_power_factor_over_relaxation_time_1e10_W_per_m_K2_s": {"300 K": 8.9, "600 K": 19, "900 K": 25}, "doping_at_that_power_factor_per_cm3": {"300 K": 5e+20, "600 K": 9e+20, "900 K": 1e+21}, "seebeck_coefficient_at_that_power_factor_microvolt_per_K": {"300 K": -133, "600 K": -162, "900 K": -194}, "gap_of_these_bands_eV": 1.81}, "ground_state": {"method": "r²SCAN", "program": "dft", "energy_above_hull_meV_per_atom": 70, "magnetic_order": "none"}, "notes_on_the_results": {"notes": ["The bands have a gap of 1.81 eV, against a gap of 1.81 eV without spin–orbit coupling.", "Within 0.3 eV of their bottom, the conduction bands have minima at Γ (one valley) and at Γ (one valley, 0.18 eV higher).", "The undoped values hang on the gap, and the coefficient above all on the assumption that electrons and holes have the same relaxation time. At 900 K they hold only for a perfect crystal, since a real one's defects can outnumber so few carriers. At 900 K the coefficient can be tens of μV/K off, since the sums count no state over 18 kT from the Fermi level. At 300 and 600 K the gap is too wide for the sums to give them.", "The highest power factor is sought among the dopings of 10¹⁷ to 10²¹ per cm³ that give the coefficient the carriers' own sign, and leave the Fermi level within 0.5 eV of the gap. At 900 K it is still rising at one of those limits."]}, "run_times": {"this_property": ["r²SCAN+SOC single point with band energies, 2 runs (22 atoms, 48 k-points): 34 s (bands at 39 k-points) and 68 s (bands at 95 k-points) on 16 vCPUs (AMD EPYC).", "BoltzTraP2, band interpolation and Boltzmann transport (22 atoms, 36 bands, 98 irreducible k-points): 11 s on 4 vCPUs (AMD EPYC).", "BoltzTraP2, band interpolation and search for valleys (22 atoms, 36 bands, 98 irreducible k-points): 4 s on 4 vCPUs (AMD EPYC).", "Together these used 28 vCPU-minutes."]}}